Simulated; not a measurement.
{"formula": "BaMo3O10", "space_group": "P2_1/c", "property": "spin–orbit splittings at the band edges", "method": {"name": "r²SCAN with spin–orbit coupling", "program": "dft", "known_error": "In our tests on 11 semiconductors with no atom heavier than tellurium, r²SCAN's split-off energies were typically 5% under the measured ones (in Carrier and Wei, arXiv:cond-mat/0403409), while its gaps are usually too narrow, and its spin splittings have had only one test against measurement (Sakano et al., arXiv:1205.3005)."}, "notes": ["The bands, and so the gap, were made self-consistent with spin–orbit coupling, with no atom moved.", "The crystal has an inversion, which with time reversal keeps every level twofold, so no band's spins are split.", "Coordinates of k are in the reciprocal axes of the conventional cell.", "The remaining notes are on the crystal's structure and ground state.", "The gap in r²SCAN is typically 20 to 30% too narrow, by our tests."], "values": {"r²SCAN_gap_without_the_coupling_eV": 2.75, "r²SCAN_gap_with_the_coupling_eV": 2.75, "valence_top_at": "near k = (0.5, 0.17, 0)", "conduction_bottom_at": "Γ", "valence_spin_splitting_meV": 0, "valence_spin_splitting_coefficient_α_eV_Å": 0, "conduction_spin_splitting_meV": 0, "conduction_spin_splitting_coefficient_α_eV_Å": 0}, "structure": {"cell": {"a": 7.064, "b": 7.571, "c": 15.137, "beta": 106.35}, "sites": [["Ba", "4e", 0.1779, 0.1278, 0.3165], ["Mo", "4e", 0.2818, 0.137, 0.6002], ["Mo", "4e", 0.3296, 0.6473, 0.6348], ["Mo", "4e", 0.3479, 0.6276, 0.4148], ["O", "4e", 0.1069, 0.1468, 0.6607], ["O", "4e", 0.111, 0.6113, 0.6617], ["O", "4e", 0.1466, 0.1297, 0.4877], ["O", "4e", 0.189, 0.6152, 0.3066], ["O", "4e", 0.1961, 0.6359, 0.4909], ["O", "4e", 0.3439, 0.6128, 0.1195], ["O", "4e", 0.3663, 0.1205, 0.1149], ["O", "4e", 0.4332, 0.6394, 0.9157], ["O", "4e", 0.4318, 0.1128, 0.929], ["O", "4e", 0.4954, 0.135, 0.7577]], "relaxed_in": "r²SCAN", "starting_structure": "a calculated one from the Alexandria database"}, "ground_state": {"method": "r²SCAN", "program": "dft", "energy_above_hull_meV_per_atom": 6, "magnetic_order": "none"}, "notes_on_the_results": {"notes": ["Without the coupling, neither edge is a threefold level that lies clear of the other bands, so no split-off energy is given."]}, "run_times": {"this_property": ["r²SCAN+SOC single point with band energies (56 atoms, 18 k-points, with a search for the band edges over many further k-points): 60 s on 16 vCPUs (Intel Xeon)."]}}